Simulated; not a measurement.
{"formula": "Y2RuRh", "space_group": "P4/mmm", "property": "Bader charges", "method": {"name": "r²SCAN, with Bader's analysis of the density", "program": "our DFT code", "known_error": "In our tests on over 100 crystals, our DFT code's and VASP's mean charges of an element differed by 0.01 e in the median, and by about 0.3 e at most, in perchlorates, where our DFT code's match a calculation with all the electrons."}, "notes": ["A Bader charge is not an oxidation state: in a salt it's usually smaller, and in an alloy it also counts how the atoms share the space.", "Our own script averages the atoms' charges, and gives any maximum of the density on a bond between two like atoms of a non-metal or metalloid to those atoms.", "Electrons between the atoms, as in an electride, count as an atom's unless the density has a maximum there."], "values": {"mean_charges_e": {"Y": 1.56, "Ru": -1.54, "Rh": -1.57}, "mean_basin_volumes_Å3": {"Y": 14.4, "Ru": 25.1, "Rh": 24.8}}, "structure": {"cell": {"a": 4.804, "c": 3.411}, "sites": [["Y", "2e", 0, 0.5, 0.5], ["Ru", "1a", 0, 0, 0], ["Rh", "1c", 0.5, 0.5, 0]], "relaxed_in": "r²SCAN", "starting_structure": "a calculated one from the Open Quantum Materials Database"}, "ground_state": {"method": "r²SCAN", "program": "our DFT code", "energy_above_hull_meV_per_atom": 6, "magnetic_order": "none"}, "run_times": {"this_property": ["Our DFT code, r²SCAN single point with Bader charges (4 atoms, 2,548 k-points): 27 s on 4 vCPUs (Intel Xeon)."]}}